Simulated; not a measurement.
{"formula": "Na2HgIn2Br6", "space_group": "C2/m", "property": "orbital make-up of the electronic states", "method": {"name": "r²SCAN+rVV10, with Löwdin's projections of the states", "program": "our DFT code", "known_error": "In our tests on 61 crystals, our DFT code and VASP agreed within 0.05 eV on a centre and 1 point on a share nine times in ten, but another choice of orbitals often changes a share by 10 to 60% of itself, and typically moves a centre by 0.1 eV, or by 0.3 for an early metal's d and 0.7 for a metal's p."}, "notes": ["Our DFT code projects the states on free atoms' orbitals, made orthogonal by Löwdin's method, and our own script averages over energy, so counts and shares are approximate.", "A shell's centre is the mean energy of the middle 80% of its filled states, over all its element's atoms, and its marks are the means around their 10% and 90% points. Its count includes its share of the bonds, so a formally empty shell has one too.", "Energies are from the valence-band top, and states are counted down to −17 eV. A shell may have gaps between its marks, so its centre is a mean and needn't be a level. Weight in a distant band can pull a mark far out, and the centre too.", "The shares of the highest filled and the lowest empty state are means over any states that are degenerate with them. Those within 0.3 eV can differ, since a flatter band nearby can outweigh that state.", "These states are calculated without spin–orbit coupling, which would split Br 4p, Hg 5d and In 5p.", "The remaining notes are on the crystal's structure and ground state.", "The gap of a halide in r²SCAN+rVV10 is typically 25 to 35% too narrow, by our tests."], "caution": "Some of these results are doubtful; see the notes after them.", "structure": {"cell": {"a": 7.403, "b": 11.319, "c": 8.69, "beta": 94.34}, "sites": [["Na", "4g", 0, 0.2879, 0], ["Hg", "2c", 0, 0, 0.5], ["In", "4i", 0.4431, 0, 0.3452], ["Br", "4i", 0.3054, 0, 0.8489], ["Br", "8j", 0.2376, 0.3153, 0.7536]], "relaxed_in": "r²SCAN+rVV10", "starting_structure": "a calculated one from the Alexandria database"}, "values": {"filled_shells": {"Hg 5d": {"electrons_per_atom": 10.0, "centre_eV": -4.17, "lower_mark_eV": -4.3, "upper_mark_eV": -4.1}, "In 5s": {"electrons_per_atom": 1.1, "centre_eV": -5.19, "lower_mark_eV": -10.3, "upper_mark_eV": -1.5}, "In 5p": {"electrons_per_atom": 1.5, "centre_eV": null, "lower_mark_eV": null, "upper_mark_eV": -1.1}, "Br 4p": {"electrons_per_atom": 5.5, "centre_eV": -2.16, "lower_mark_eV": -3.8, "upper_mark_eV": -1.2}}, "shares_within_0.3_eV_of_the_valence_band_top_percent": {"Br 4p": 30, "In 5p": 2, "In 5s": 1, "the rest": 67}, "shares_within_0.3_eV_of_the_conduction_band_bottom_percent": {"In 5s": 48, "Br 4p": 31, "In 5p": 3, "the rest": 19}, "shares_of_the_highest_filled_state_percent": {"Br 4p": 33, "In 5p": 1, "the rest": 65}, "shares_of_the_lowest_empty_state_percent": {"In 5s": 44, "Br 4p": 26, "In 5p": 3, "the rest": 27}}, "ground_state": {"method": "r²SCAN+rVV10", "program": "our DFT code", "energy_above_hull_meV_per_atom": 79, "magnetic_order": "none"}, "notes_on_the_results": {"notes": ["Part of In 5p lies far down, among the s bands, which pull its lower mark down to −14.5 eV, and can pull its centre too, which comes out at −4.61 eV, so neither is given as a value.", "The rest of the states lies in shells that aren't named, such as most elements' outer s, or in no orbital, as between the atoms. At the valence-band top it is so large that the named shells are a poor description. Most metals' empty p shells aren't projected on, so their neighbours' counts and shares take in part of that weight."]}, "run_times": {"this_property": ["Our DFT code, r²SCAN+rVV10 single point with density of states (11 atoms, 48 k-points, 567-point k-mesh for the density of states): 32 s on 16 vCPUs (Intel Xeon)."]}}